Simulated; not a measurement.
{"formula": "CuTaF6", "space_group": "R-3", "property": "spin–orbit splittings at the band edges", "method": {"name": "r²SCAN with spin–orbit coupling", "program": "dft", "known_error": "In our tests on 11 semiconductors with no atom heavier than tellurium, r²SCAN's split-off energies were typically 5% under the measured ones (in Carrier and Wei, arXiv:cond-mat/0403409), while its gaps are usually too narrow, and its spin splittings have had only one test against measurement (Sakano et al., arXiv:1205.3005)."}, "notes": ["The bands, and so the gap, were made self-consistent with spin–orbit coupling, with no atom moved.", "The crystal has an inversion, which with time reversal keeps every level twofold, so no band's spins are split.", "Coordinates of k are in the reciprocal axes of the conventional cell.", "The remaining notes are on the crystal's structure and ground state.", "r²SCAN puts Cu's and Ag's filled d levels too high, so such a compound's gap is typically 1 to 2 eV too narrow, and can close."], "values": {"r²SCAN_gap_without_the_coupling_eV": 1.33, "r²SCAN_gap_with_the_coupling_eV": 1.24, "valence_top_at": "zone-boundary point k = (0.5, 0, 0.5)", "conduction_bottom_at": "zone-boundary point k = (0, 0.5, 1)", "valence_spin_splitting_meV": 0, "valence_spin_splitting_coefficient_α_eV_Å": 0, "conduction_spin_splitting_meV": 0, "conduction_spin_splitting_coefficient_α_eV_Å": 0}, "structure": {"cell": {"a": 5.181, "c": 14.445}, "sites": [["Cu", "3a", 0, 0, 0], ["Ta", "3b", 0, 0, 0.5], ["F", "18f", 0.0219, 0.3772, 0.2438]], "relaxed_in": "r²SCAN", "starting_structure": "a calculated one from the Alexandria database"}, "ground_state": {"method": "r²SCAN", "program": "dft", "energy_above_hull_meV_per_atom": 55, "magnetic_order": "none"}, "notes_on_the_results": {"notes": ["Without the coupling, the conduction edge at the zone-boundary point k = (0, 0.5, 1) has three levels within 332 meV. With it, the second pair of levels there lies 233 meV higher than the first, and the third 633 meV higher. The closest fit to one threefold level has a split-off energy of 463 meV, with the reverse of the coupling's sign in p orbitals. That doesn't count as a value, since levels so far apart may be unrelated, and fit by chance.", "Without the coupling, the valence edge isn't a threefold level that lies clear of the other bands, so it gets no split-off energy."]}, "run_times": {"this_property": ["r²SCAN+SOC single point with band energies (8 atoms, 98 k-points, with a search for the band edges over many further k-points): 8 s on 16 vCPUs (AMD EPYC)."]}}